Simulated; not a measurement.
{"title": "CH₃(g) + H* → CH₄(g), at a surface Si atom at a step's edge on H-covered 4H-SiC(000-1) with bilayer steps", "sort": "abstraction by a radical", "process": "epitaxy on 4H-SiC from the vapour, or its doping, pretreatment or contamination", "equation": "CH₃(g) + H* → CH₄(g)", "surface": "H-covered 4H-SiC(000-1) with bilayer steps: the face that ends in C, with a strip of the top bilayer, four zigzag chains wide, that runs along ⟨11-20⟩ and repeats every eight. The slab is two atomic layers thinner between the strips. The site is at the edge that ends in atoms with one dangling bond each. At the other edge, a top atom of Si is bonded to the lower terrace, and one of C bears two H. The terraces are far narrower than an off-axis wafer's, and only one of the polytype's two sorts of bilayer is on top. Each dangling bond bears H. The site is a surface Si atom at a step's edge. In the equation, * marks a group on the surface.", "molecules": ["the methyl radical"], "series": [{"series": "abstraction by a radical, as the face changes (reaction: CH₃(g) + H* → CH₄(g); crystal: 4H-SiC; cover of the other sites: H)", "what_changes": "the face", "here": "(000-1) with bilayer steps, at a surface Si atom at a step's edge"}, {"series": "abstraction by a radical, as the reaction changes (crystal: 4H-SiC; face: (000-1) with bilayer steps; cover of the other sites: H; at a surface Si atom at a step's edge)", "what_changes": "the reaction", "here": "CH₃(g) + H* → CH₄(g)"}], "method": {"slab": "The slab has 6 atomic layers, and was built at the bulk's r²SCAN+rVV10 lattice constants. Its lowest two layers are held, as is the underside's ending of H. The top's reconstruction and cover were chosen, and weren't tested against others. For this record DFT relaxed all but the 96 held atoms of the slab's 232 (Si₈₀C₈₀H₇₂), in a periodic cell of 12.30 by 21.30 Å at 90° (2.62 nm²) that is 22.5 Å high.", "dft": "Plane-wave PAW DFT in our DFT code, with a cutoff of 510 eV (around which the plane waves fade out), the single k-point (0.25, 0.25), Gaussian smearing of 0.02 eV and a dipole correction. Each gas is one molecule in a box, at the same cutoff. Structures were converged on r²SCAN+rVV10's own forces, to 0.03 eV/Å unless a doubt says otherwise, by our optimiser, in which a learned potential only chooses the next point. Each energy is then a single point with a search for lower electronic states, magnetic ones included. The values in HSE06-D3(BJ), rev-vdW-DF2, RPBE and ωB97M-V are such single points on r²SCAN+rVV10's structures, and not those methods' own minima or saddles. RPBE has no dispersion term, so can put a state that dispersion binds, as it does a large adsorbed molecule, far too high.", "search": "Paths were searched with the potential PET-MAD (PET-MAD-S 1.6, learned from r²SCAN without spin), with D3(BJ) added. From 1 choice of reacting atoms it relaxed 80 poses with the bonds half made, tried to climb from 9 of them to saddles, and drove the bonds from 10 other starts, and found 10 paths, repeats included. One of the lowest paths was then tried in DFT. Each saddle has a negative curvature in DFT, and was followed down on both sides. A lower path, or another reaction altogether, may exist. Any barrier between the gas and the path's start wasn't searched for in DFT.", "clusters": "A value “on a cluster” is the slab's in ωB97M-V, plus the named method's less ωB97M-V's on C4H13Si, which is cut from each structure around the reacting atoms, with H on its 7 cut bonds. A gas is its own cluster. Those runs are our DFT code's, all-electron and scalar-relativistic, with the functionals in x2c-TZVPPall with added diffuse functions, and with no counterpoise correction. CCSD(T) is on restricted Hartree–Fock orbitals, with a frozen core and frozen natural orbitals, in x2c-TZVPPall, and MP2 adds the step to x2c-QZVPPall with diffuse functions, without extrapolating. Whatever the cluster leaves out, such as most of a molecule's binding by dispersion, stays the hybrid's. As a test of the cut, the change from r²SCAN+rVV10 to ωB97M-V in the barrier differs by 0.01 eV between cluster and slab, or 8% of that value.", "zero_point_terms": "They are harmonic, from the vibrations of 11 atoms at and around the reacting bonds, with all the others held. Each is for r²SCAN+rVV10's own states, and needn't suit a method whose value is between others."}, "known_errors": ["This sort of step missed our check against measurements. Against 3 measured activation energies for an H atom to take hydrogen from silicon or diamond, with zero-point terms added and the lowest of our mechanisms for each, r²SCAN+rVV10 was off by 0.15 eV on average (131% of their mean size), and too low in each. Most of that error is diamond's, as silicon has almost no barrier.", "In 94 random steps of this kind, a second search with two to four times the tries found a path more than 0.1 eV lower, or one with no barrier, in 6, where barriers averaged 1.0 eV. Six slower ones hadn't ended, and neither search can find a mechanism that wasn't among its routes.", "On our structures, mostly of non-metals, VASP's single points repeated 133 of r²SCAN+rVV10's barriers to 0.008 eV on average (1% of their mean size), and 159 reaction energies to 0.012 eV (1%). A finer k-mesh moved such values by under 0.01 eV on average (under 1%), and by 0.17 eV at most.", "Energies are electronic ones, extrapolated to no smearing, with no zero-point, thermal or entropy terms and no spin–orbit coupling. They hold for this slab and coverage, and the slab's size wasn't varied for this case."], "reacting_bonds": {"site_and_mechanism": "the radical bonds to the H atom", "bonds_to_form": ["C233–H231"], "bonds_to_break": ["Si19–H231"]}, "outcome": "One saddle was found on the path.", "values": [{"quantity": "barrier", "definition": "The energy of the saddle less that of intermediate 1.", "eV": {"r²SCAN+rVV10": 0.19, "CCSD(T) on a cluster": 0.35, "HSE06-D3(BJ)": 0.17, "rev-vdW-DF2": 0.07, "RPBE": 0.17, "ωB97M-V": 0.34}, "agreement": "The slab's 4 methods with dispersion span 0.27 eV, or 142% of r²SCAN+rVV10's value.", "zero_point_term_to_add_eV": {"r²SCAN+rVV10": -0.03}}, {"quantity": "saddle's energy from the gas", "definition": "The energy of the saddle less that of the reactants apart. It's negative where the saddle lies below the gas's level.", "eV": {"r²SCAN+rVV10": 0.07, "CCSD(T) on a cluster": 0.21, "HSE06-D3(BJ)": 0.01, "rev-vdW-DF2": -0.06, "RPBE": 0.25, "ωB97M-V": 0.19}, "agreement": "The slab's 4 methods with dispersion disagree on the sign, and span 0.25 eV. RPBE, without dispersion, has the same sign as r²SCAN+rVV10.", "zero_point_term_to_add_eV": {"r²SCAN+rVV10": 0.01}}, {"quantity": "reverse barrier", "definition": "The energy of the saddle less that of the path's end.", "eV": {"r²SCAN+rVV10": 1.0, "CCSD(T) on a cluster": 1.12, "HSE06-D3(BJ)": 1.02, "rev-vdW-DF2": 1.01, "RPBE": 1.16, "ωB97M-V": 1.07}, "agreement": "The slab's 4 methods with dispersion span 0.07 eV, or 7% of r²SCAN+rVV10's value.", "zero_point_term_to_add_eV": {"r²SCAN+rVV10": -0.19}}, {"quantity": "largest rise", "definition": "Each method's own largest rise from one state to a later one, between the reactants and the products, among the states that it calculated. In r²SCAN+rVV10 it's from intermediate 1 to the saddle.", "eV": {"r²SCAN+rVV10": 0.19, "CCSD(T) on a cluster": 0.35, "HSE06-D3(BJ)": 0.19, "rev-vdW-DF2": 0.15, "RPBE": 0.25, "ωB97M-V": 0.34}, "agreement": "The slab's 4 methods with dispersion span 0.19 eV, or 100% of r²SCAN+rVV10's value.", "zero_point_term_to_add_eV": {"r²SCAN+rVV10": -0.03}}, {"quantity": "adsorption energy", "definition": "The energy of intermediate 1 less that of the reactants apart. It's negative where the gas binds, before it reacts. Only places near the reacting sites were searched.", "eV": {"r²SCAN+rVV10": -0.12, "CCSD(T) on a cluster": -0.14, "HSE06-D3(BJ)": -0.16, "rev-vdW-DF2": -0.13, "RPBE": 0.08, "ωB97M-V": -0.15}, "agreement": "The slab's 4 methods with dispersion agree on the sign, and span 0.04 eV, or 33% of r²SCAN+rVV10's value. RPBE, without dispersion, has the opposite sign to r²SCAN+rVV10.", "zero_point_term_to_add_eV": {"r²SCAN+rVV10": 0.03}}, {"quantity": "reaction energy", "definition": "The energy of the products apart less that of the reactants apart. It's negative where the step releases energy. The surface after was relaxed from this path's end, and may not be in its lowest form.", "eV": {"r²SCAN+rVV10": -0.78, "CCSD(T) on a cluster": -0.73, "HSE06-D3(BJ)": -0.82, "rev-vdW-DF2": -0.92, "RPBE": -0.98, "ωB97M-V": -0.71}, "agreement": "The slab's 4 methods with dispersion agree on the sign, and span 0.21 eV, or 27% of r²SCAN+rVV10's value. RPBE, without dispersion, has the same sign as r²SCAN+rVV10.", "zero_point_term_to_add_eV": {"r²SCAN+rVV10": 0.16}}, {"quantity": "reaction energy before anything leaves", "definition": "The energy of the path's end less that of the reactants apart.", "eV": {"r²SCAN+rVV10": -0.93, "CCSD(T) on a cluster": -0.9, "HSE06-D3(BJ)": -1.01, "rev-vdW-DF2": -1.07, "RPBE": -0.91, "ωB97M-V": -0.88}, "agreement": "The slab's 4 methods with dispersion agree on the sign, and span 0.19 eV, or 20% of r²SCAN+rVV10's value. RPBE, without dispersion, has the same sign as r²SCAN+rVV10.", "zero_point_term_to_add_eV": {"r²SCAN+rVV10": 0.2}}, {"quantity": "desorption energy of what leaves", "definition": "The energy of the products apart less that of the path's end. It includes the surface's relaxation afterwards, and no barrier to it was searched for.", "eV": {"r²SCAN+rVV10": 0.14, "CCSD(T) on a cluster": 0.17, "HSE06-D3(BJ)": 0.19, "rev-vdW-DF2": 0.15, "RPBE": -0.07, "ωB97M-V": 0.17}, "agreement": "The slab's 4 methods with dispersion agree on the sign, and span 0.05 eV, or 36% of r²SCAN+rVV10's value. RPBE, without dispersion, has the opposite sign to r²SCAN+rVV10.", "zero_point_term_to_add_eV": {"r²SCAN+rVV10": -0.04}}], "rate_constants": {"about": "log₁₀ of rates in s⁻¹ over one saddle at one site, by harmonic transition-state theory. Each takes its method's energies, and r²SCAN+rVV10's quantum vibrations of the atoms that the zero-point terms cover, with those under 50 cm⁻¹ raised to that. The spread is that of the methods with dispersion. It isn't the whole error, since tunnelling, other paths, anharmonic motion and the other atoms' entropy are left out. None is given where a barrier is too low for the theory, or from a molecule that the method binds by under 3kT. They haven't been checked against measurements, and aren't rates of growth or etching.", "tables": [{"of": "From the gas over the saddle. It's for a free site and an ideal gas at 1 Torr, and holds while adsorbed molecules mostly desorb again. None is given where they would mostly fill the site.", "rates": [{"celsius": 1100, "log10_per_second": {"r²SCAN+rVV10": 3.8, "CCSD(T) on a cluster": 3.3, "HSE06-D3(BJ)": 4.1, "rev-vdW-DF2": 4.3, "RPBE": 3.2, "ωB97M-V": 3.4}, "spread_in_decades": 1.0}, {"celsius": 1350, "log10_per_second": {"r²SCAN+rVV10": 4.0, "CCSD(T) on a cluster": 3.6, "HSE06-D3(BJ)": 4.2, "rev-vdW-DF2": 4.4, "RPBE": 3.4, "ωB97M-V": 3.6}, "spread_in_decades": 0.8}, {"celsius": 1600, "log10_per_second": {"r²SCAN+rVV10": 4.1, "CCSD(T) on a cluster": 3.8, "HSE06-D3(BJ)": 4.3, "rev-vdW-DF2": 4.5, "RPBE": 3.6, "ωB97M-V": 3.8}, "spread_in_decades": 0.7}]}]}, "notes": ["Where two minima follow each other on the path, the saddle between them wasn't located. They can differ in conformation or in bonding.", "In the potential, 10 of the 10 paths that were found reached the product with no saddle."], "states": {"about": "All of these are r²SCAN+rVV10's, unless a key names another method. An atom's number is its place in the cell, and a bonded neighbour is any atom within about 1.3 times the sum of the covalent radii, which at a saddle can be a mere contact. Energies count from the surface before the step, with any arriving gas far away. An imaginary wavenumber is from DFT's curvature along a direction that the optimiser's model gave, so its size is a lower limit. Stiff vibrations are the harmonic ones above 1300 cm⁻¹, of the atoms around the reacting bonds alone. Atoms' moments are Hirshfeld's. A slab's gap and edges are those of the whole thin slab at its k-points, surface states and underside included, so they aren't the material's own. Those points omit Γ, so they can overstate even the slab's gap, and serve only to compare states. Where a molecule has no bound empty level, its LUMO is a state of its box. The dipole is the whole cell's, and is positive where its positive end is on top.", "in_order": [{"state": "the surface before the step", "is": "a minimum", "lengths_Å": {"Si19–H231": 1.5}, "stiff_vibrations_per_cm": [2134, 3007, 3008], "bonded_neighbours_Å": {"Si19": "H231 1.50, C3 1.87, C2 1.87, C47 1.88", "H231": "Si19 1.50"}, "bader_charges_e": {"Si19": 2.88, "H231": -0.71}, "gap_eV": {"r²SCAN+rVV10": 3.29, "HSE06-D3(BJ)": 3.9}, "band_edges_from_the_vacuum_eV": {"r²SCAN+rVV10": {"highest_filled": -4.54, "lowest_empty": -1.25}, "HSE06-D3(BJ)": {"highest_filled": -4.94, "lowest_empty": -1.04}}, "dipole_e_Å": 2.49}, {"state": "the arriving gas", "is": "a molecule of CH₃", "stiff_vibrations_per_cm": [1402, 1403, 3114, 3293, 3294], "bonded_neighbours_Å": {"C233": "H236 1.08, H235 1.08, H234 1.08"}, "bader_charges_e": {"C233": -0.1}, "moments_muB": {"molecule": 1.0, "C233": 0.82}, "homo_lumo_gap_eV": {"r²SCAN+rVV10": 3.84, "HSE06-D3(BJ)": 4.4}}, {"state": "the path's start", "is": "a minimum", "energy_eV": -0.11, "lengths_Å": {"C233–H231": 3.2, "Si19–H231": 1.5}}, {"state": "intermediate 1", "is": "a minimum", "energy_eV": -0.12, "lengths_Å": {"C233–H231": 2.69, "Si19–H231": 1.5}, "stiff_vibrations_per_cm": [1395, 1401, 2125, 3006, 3007, 3106, 3285, 3289], "bonded_neighbours_Å": {"Si19": "H231 1.50, C2 1.87, C3 1.87, C47 1.88", "H231": "Si19 1.50", "C233": "H235 1.08, H234 1.08, H236 1.08"}, "bader_charges_e": {"Si19": 2.87, "H231": -0.71, "C233": -0.1}, "moments_muB": {"cell": 1.0, "C233": 0.79}, "gap_eV": {"r²SCAN+rVV10": 2.64, "HSE06-D3(BJ)": 3.18}, "dipole_e_Å": 2.49}, {"state": "the saddle", "is": "a saddle", "energy_eV": 0.07, "lengths_Å": {"C233–H231": 1.65, "Si19–H231": 1.62}, "angles_deg": {"Si19–H231–C233": 168}, "imaginary_wavenumber_per_cm": 818, "stiff_vibrations_per_cm": [1402, 1410, 3006, 3006, 3081, 3233, 3236], "bonded_neighbours_Å": {"Si19": "H231 1.62, C2 1.87, C3 1.87, C47 1.88", "H231": "Si19 1.62", "C233": "H235 1.08, H236 1.08, H234 1.08"}, "bader_charges_e": {"Si19": 2.72, "H231": -0.5, "C233": -0.11}, "moments_muB": {"cell": 1.0, "C233": 0.54, "Si19": 0.17}, "gap_eV": {"r²SCAN+rVV10": 2.03, "HSE06-D3(BJ)": 2.58}, "dipole_e_Å": 2.47}, {"state": "the path's end", "is": "a minimum", "energy_eV": -0.93, "lengths_Å": {"C233–H231": 1.09, "Si19–H231": 3.24}, "bonded_neighbours_Å": {"Si19": "C3 1.87, C2 1.87, C47 1.88", "H231": "C233 1.09", "C233": "H235 1.09, H234 1.09, H236 1.09, H231 1.09"}, "bader_charges_e": {"Si19": 2.15, "H231": 0.01, "C233": 0.0}, "moments_muB": {"cell": 1.0, "Si19": 0.55}, "gap_eV": {"r²SCAN+rVV10": 1.85, "HSE06-D3(BJ)": 2.28}, "dipole_e_Å": 2.49}, {"state": "the surface after the step", "is": "a minimum", "stiff_vibrations_per_cm": [3015, 3015], "bonded_neighbours_Å": {"Si19": "C3 1.87, C2 1.87, C47 1.88"}, "bader_charges_e": {"Si19": 2.14}, "moments_muB": {"cell": 1.0, "Si19": 0.58}, "gap_eV": {"r²SCAN+rVV10": 1.86, "HSE06-D3(BJ)": 2.3}, "band_edges_from_the_vacuum_eV": {"r²SCAN+rVV10": {"highest_filled": -3.77, "lowest_empty": -1.91}, "HSE06-D3(BJ)": {"highest_filled": -4.07, "lowest_empty": -1.77}}, "dipole_e_Å": 2.49}, {"state": "the leaving gas", "is": "a molecule of CH₄", "lengths_Å": {"C233–H231": 1.09}, "bonded_neighbours_Å": {"H231": "C233 1.09", "C233": "H236 1.09, H234 1.09, H235 1.09, H231 1.09"}, "bader_charges_e": {"H231": 0.0, "C233": 0.02}, "homo_lumo_gap_eV": {"r²SCAN+rVV10": 9.74, "HSE06-D3(BJ)": 10.18}}]}, "structures": {"about": "Positions in Å of the reacting groups and the atoms that hold them, with the vacuum along +z. The slab is periodic in its plane, so two bonded atoms may be printed a cell apart. The minima and saddles are r²SCAN+rVV10's.", "the path's start": "C2 4.61 9.74 13.12; C3 7.69 9.74 13.12; Si19 6.15 8.87 12.51; C47 6.15 8.87 10.63; H231 6.15 7.46 13.02; C233 6.08 8.09 16.16; H234 5.31 7.60 15.59; H235 5.83 8.89 16.84; H236 7.10 7.77 16.06", "the saddle": "C2 4.61 9.73 13.12; C3 7.69 9.73 13.12; Si19 6.15 8.86 12.51; C47 6.15 8.88 10.63; H231 6.15 7.38 13.14; C233 6.15 6.02 14.08; H234 5.33 5.45 13.66; H235 5.98 6.47 15.05; H236 7.15 5.65 13.89", "the path's end": "C2 4.61 9.73 13.13; C3 7.69 9.73 13.13; Si19 6.15 8.87 12.50; C47 6.15 8.88 10.62; H231 6.14 5.84 13.63; C233 6.15 4.92 14.22; H234 5.34 4.27 13.90; H235 6.03 5.17 15.27; H236 7.11 4.41 14.08"}, "run_times": ["relaxations with the learned potential PET-MAD and D3(BJ) (232 atoms): 38 s on 8 vCPUs (Intel Xeon).", "search for the step's paths with the learned potential PET-MAD and D3(BJ) (236 atoms): 1,428 s on 16 vCPUs (AMD EPYC).", "r²SCAN+rVV10 relaxation in our DFT code, with the learned potential PET-MAD choosing the steps, 2 runs (231 to 232 atoms): 75 to 410 s each on 16 vCPUs (AMD EPYC).", "r²SCAN+rVV10 single point in our DFT code, with a search for lower electronic states, 6 runs (231 to 236 atoms): 144 to 262 s each on 16 vCPUs (AMD EPYC).", "r²SCAN+rVV10 relaxation of a molecule in our DFT code, with the learned potential PET-MAD choosing the steps, 2 runs (4 to 5 atoms): 20 to 38 s each on 8 vCPUs (AMD EPYC).", "r²SCAN+rVV10 single point of a molecule in our DFT code, with a search for lower electronic states, 2 runs (4 to 5 atoms): 19 to 25 s each on 8 vCPUs (AMD EPYC, Intel Xeon).", "r²SCAN+rVV10 search for saddles and their ends in our DFT code, with the learned potential PET-MAD choosing the steps (236 atoms): 2,131 s on 16 vCPUs (AMD EPYC).", "rev-vdW-DF2 single point of a molecule in our DFT code, with a search for lower electronic states, 2 runs (4 to 5 atoms): 12 to 21 s each on 8 vCPUs (AMD EPYC, Intel Xeon).", "RPBE single point of a molecule in our DFT code, with a search for lower electronic states, 2 runs (4 to 5 atoms): 7 to 8 s each on 8 vCPUs (AMD EPYC).", "HSE06-D3(BJ) single point of a molecule in our DFT code, with a search for lower electronic states, 2 runs (4 to 5 atoms): 12 to 24 s each on 8 vCPUs (AMD EPYC, Intel Xeon).", "ωB97M-V single point of a molecule in our DFT code, with a search for lower electronic states, 2 runs (4 to 5 atoms): 27 to 29 s each on 8 vCPUs (AMD EPYC).", "rev-vdW-DF2 single point in our DFT code, with a search for lower electronic states (232 atoms): 79 s on 16 vCPUs (AMD EPYC).", "RPBE single point in our DFT code, with a search for lower electronic states (232 atoms): 70 s on 16 vCPUs (AMD EPYC).", "HSE06-D3(BJ) single point in our DFT code, with a search for lower electronic states (232 atoms): 25 s on one H200.", "ωB97M-V single point in our DFT code, with a search for lower electronic states (232 atoms): 76 s on one H200.", "rev-vdW-DF2 single points on 4 structures in our DFT code, with a search for lower electronic states (236 atoms): 453 s on 16 vCPUs (AMD EPYC).", "RPBE single points on 4 structures in our DFT code, with a search for lower electronic states (236 atoms): 375 s on 16 vCPUs (AMD EPYC).", "HSE06-D3(BJ) single points on 4 structures in our DFT code, with a search for lower electronic states (236 atoms): 88 s on one H200.", "ωB97M-V single points on 4 structures in our DFT code, with a search for lower electronic states (236 atoms): 332 s on one H200.", "r²SCAN+rVV10 force constants by finite differences in our DFT code, 5 runs (231 to 236 atoms): 612 to 2,068 s each on 16 vCPUs (AMD EPYC).", "r²SCAN+rVV10 force constants by finite differences in our DFT code, 2 runs (4 to 5 atoms): 78 to 92 s each on 8 vCPUs (AMD EPYC, Intel Xeon).", "single points of a molecule or a capped cluster in HSE06-D3(BJ), ωB97M-V, r²SCAN+rVV10, in a triple-zeta basis, in our DFT code, 7 runs (4 to 18 atoms): 3 to 11 s each on 8 vCPUs (AMD EPYC).", "CCSD(T) of a molecule or a capped cluster in a triple-zeta basis, with MP2 in a quadruple-zeta one, in our DFT code, 7 runs (4 to 18 atoms): 3 to 209 s each on 8 vCPUs (AMD EPYC)."]}